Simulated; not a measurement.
{"formula": "In2V0.625Ti0.375O5", "space_group": "Pna2_1", "property": "random alloy", "of": {"alloy": "In2V1-xTixO5", "x": 0.375}, "method": {"name": "r²SCAN+U (U = 1.4 eV on Ti and 1 eV on V) on a special quasirandom cell of 128 atoms, at 0 K and without the entropy of mixing; the gap is HSE06's without spin–orbit coupling, from that cell's highest filled level to its lowest empty one", "program": "The DFT code, and icet 4.0 for the arrangement", "known_error": "In our tests on seven magnetic oxides of Ti or V, HSE06's gap was 0.9 to 2.2 eV wider than the measured one."}, "notes": ["The gap is that of one small arrangement, whose outermost levels may lie on a few atoms, so it can differ in a larger cell.", "In our tests two codes' mixing energies differed by up to 1.3 meV per atom, which here would be 0.04 eV in the interaction parameter.", "HSE06 can hold up the moments of an open d shell, and open a false gap in a compound that is really a metal, or make a real gap far too wide.", "r²SCAN+U can choose the wrong magnetic order for an end member, or give one to a crystal that really has none.", "The formation energy is relative to tetragonal In, Ti's fitted energy, V's fitted energy and O₂'s fitted energy.", "The TiO₂ on the hull lies 8 meV per atom below its usual form, which is in space group P4_2/mnm (COD 9001681)."], "caution": "Some of these results are doubtful; see the notes after them.", "values": {"band_gap_eV": 2.14, "mixing_energy_meV_per_atom": 0.5, "interaction_parameter_eV_per_shared_site": 0.016, "formation_energy_eV_per_atom": -2.253, "net_spin_moment_μB_per_atom": 0.08, "mean_sizes_of_spin_moments_in_atomic_spheres_μB": {"V": 0.75}, "density_g_per_cm3": 6.33, "volume_Å3_per_atom": 11.78, "volume_above_vegards_law_percent": 0.0}, "structure": {"cell": {"a": 7.264, "b": 14.932, "c": 3.477}, "sites": [["In", "4a", 0.0991, 0.084, -0.0009], ["In", "4a", 0.171, 0.7395, 0], [{"V": 0.625, "Ti": 0.375}, "4a", 0.1088, 0.4228, 0.9873], ["O", "4a", 0.0622, 0.1759, 0.4998], ["O", "4a", 0.0707, 0.4529, 0.4976], ["O", "4a", 0.1272, 0.6492, 0.4983], ["O", "4a", 0.1549, 0.9953, 0.4989], ["O", "4a", 0.2421, 0.3213, 0.0029]], "relaxed_in": "r²SCAN+U", "starting_structure": "one between the relaxed In2VO5 and In2TiO5, both begun in the structure of In2VO5, which is a measured one from the Crystallography Open Database"}, "ground_state": {"method": "r²SCAN+U", "program": "dft", "energy_above_hull_meV_per_atom": 0}, "notes_on_the_results": {"notes": ["The cell's spins were started in the ferromagnetic order that was found for In2VO5, with its ions' orbitals filled as in the end members. No other start was tried, so a lower state may exist, and a real alloy's spins may be disordered. The mixing energy is taken from each end member's own lowest state, which for In2TiO5 has no moments.", "A U can give moments to a compound with one d electron that really has none, as it does the metal SrVO₃, and VO₂, whose ions really pair. An end member here has similarly small moments, so the alloy's values may share that doubt.", "The structure is the supercell's average, in In2VO5's symmetry, and the atoms lie up to 0.07 Å from its sites. A learned potential took the relaxation's first steps, and DFT finished it."]}, "run_times": {"this_property": ["The learned potential PET-OMat, first guess at the structure, which DFT may not use (32 atoms): 11 s on 4 vCPUs (AMD EPYC).", "r²SCAN+U single point, 8 runs (32 atoms): from 31 s (16 k-points, spin-polarised, light settings) to 5.8 min (128 k-points, spin-polarised) on 4 vCPUs, summing to 13 min.", "r²SCAN+U single point, 12 runs (spin-polarised, light settings): from 24 s (32 atoms, 56 k-points) to 67 s (64 atoms, 28 k-points) on 16 vCPUs (AMD EPYC), summing to 7.8 min.", "r²SCAN+U search for the lowest filling of the orbitals, 3 runs (32 atoms, 10 k-points, spin-polarised, light settings): 19 s to 6.7 min each on 4 vCPUs (AMD EPYC), summing to 7.9 min.", "r²SCAN+U relaxation, 4 runs (32 atoms, spin-polarised): from 40 s to 55 s (both of those: 108 k-points, 2 steps) on 16 vCPUs (AMD EPYC), summing to 3.3 min.", "r²SCAN+U relaxation (32 atoms, 56 k-points, spin-polarised, 5 steps): 7 s on one H100 GPU.", "r²SCAN+U relaxation (32 atoms, 56 k-points, spin-polarised, 2 steps): 2.9 min on 4 vCPUs (Intel Xeon 6975P-C).", "r²SCAN+U single point with band energies (32 atoms, 108 k-points, bands at 103 k-points, spin-polarised): 2.2 min on 16 vCPUs (Intel Xeon).", "r²SCAN+U single point with band energies (32 atoms, 108 k-points, bands at 27 k-points, spin-polarised): 5 s on one H100 GPU.", "The learned potential PET-MAD, first guess at the structure, which DFT may not use (32 atoms): 17 s on 4 vCPUs (Intel Xeon).", "r²SCAN+U single point (32 atoms, 30 k-points, spin-polarised): 59 s on 4 vCPUs (Intel Xeon).", "r²SCAN+U single point, 2 runs: 13 s (32 atoms, 108 k-points) and 14 min (128 atoms, 32 k-points, spin-polarised) on 16 vCPUs (Intel Xeon).", "r²SCAN+U relaxation, 2 runs: 29 s (32 atoms, 30 k-points, 8 steps) and 18 min (128 atoms, 18 k-points, spin-polarised, 6 steps) on 16 vCPUs (Intel Xeon).", "r²SCAN+U single point with band energies, 4 runs: from 24 s (32 atoms, 108 k-points, bands at 25 k-points) to 37 min (128 atoms, 32 k-points, bands at 94 k-points, spin-polarised) on 16 vCPUs (Intel Xeon), summing to 52 min.", "The learned potential PET-OMat, relaxations of the shaken end members, with the choice of their supercell (128 atoms): 37 s on 4 vCPUs (Intel Xeon).", "icet and the learned potential PET-OMat, search for a special quasirandom structure, and its relaxation to start DFT from (128 atoms): 51 s on 4 vCPUs (Intel Xeon).", "r²SCAN+U relaxation, unconverged, 2 runs (128 atoms, 18 k-points, spin-polarised): 29 min (7 steps) and 34 min (6 steps) on 16 vCPUs (Intel Xeon).", "HSE06 single point with band energies (128 atoms, 4 k-points, bands at 1 k-point, spin-polarised): 11 min on 32 vCPUs (Intel Xeon).", "Together these used 50 vCPU-hours and 12 s of an H100.", "Its runs, timed or not, include those on its pure end members."]}}